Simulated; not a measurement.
{"formula": "Y5Co2Sn", "space_group": "I4/mcm", "property": "electric field gradients and quadrupole couplings", "method": {"name": "r²SCAN", "program": "dft", "known_error": "In our tests on 74 crystals, none a known magnet or with a U, 83 quadrupole couplings lay typically 10% from the measured ones, but small ones can be far off, and in four salts with nearly degenerate d orbitals Fe's Mössbauer splittings were mostly 1.6 to 3 times too large."}, "notes": ["The gradients are for atoms at rest. Vzz is the tensor's principal value of largest size. A coupling is the size of eQVzz/h, for the isotope's tabulated quadrupole moment Q (Stone, IAEA, INDC(NDS)-0833, 2021). A site's number counts its element's sites in the structure's order.", "Spin–orbit coupling is left out, which can move the gradients at and beside Sn. In our tests it moved some heavy elements' by next to nothing, and Bi's in Bi₂Se₃ by over half.", "The remaining notes are on the crystal's structure and ground state.", "r²SCAN puts the magnetic metals Cr, Fe and Co too low in energy beside many of their compounds, so one that has been made can seem unstable, most of all where that element is among its competing phases.", "r²SCAN can give a metal moments that are too large, or that the real one lacks, and can choose the wrong order."], "caution": "Some of these results are doubtful; see the notes after them.", "values": {"sites": {"Y1": {"Vzz_1e21_V_per_m2": 6.81, "asymmetry": 0.62}, "Y2": {"Vzz_1e21_V_per_m2": -3.32, "asymmetry": 0.35}, "Co": {"Vzz_1e21_V_per_m2": 1.69, "asymmetry": 0.57, "isotope": "59Co", "quadrupole_coupling_size_MHz": 17.2, "highest_NQR_line_MHz": 3.56}, "Sn": {"Vzz_1e21_V_per_m2": 2.38, "asymmetry": 0.45}}}, "structure": {"cell": {"a": 7.588, "c": 14.067}, "sites": [["Y", "4c", 0, 0, 0], ["Y", "16l", 0.1676, 0.6676, 0.1355], ["Co", "8h", 0.3944, 0.8944, 0], ["Sn", "4a", 0, 0, 0.25]], "relaxed_in": "r²SCAN", "starting_structure": "a calculated one from the Alexandria database"}, "ground_state": {"method": "r²SCAN", "program": "dft", "energy_above_hull_meV_per_atom": 41, "magnetic_order": "antiferromagnetic"}, "notes_on_the_results": {"notes": ["By Löwdin's projections, Co's d orbitals hold 7.84 electrons, and dxy + dx²−y² − (dxz + dyz)/2 − dz² is +0.20, with z along the axis of Vzz. These counts move charge from anions to cations, so they compare only between sites with like neighbours, and to about 0.03 electron. A positive imbalance makes Vzz more positive, but uneven p orbitals, which aren't counted, often outweigh it.", "At Y1, Y2 and Sn, a coarser mesh of k-points may change the gradient by up to a quarter, or by 0.04 × 10²¹ V/m² where it is small.", "The gradients are those of the magnetic state, whose order, uneven filling of the orbitals or slight distortion can give a site a gradient or an asymmetry that the structure's symmetry forbids. Where it makes a site's atoms differ, the largest is given. Vzz runs from +0.93 to +1.69 at Co and from −3.32 to −2.41 at Y2. An NQR line leaves out the hyperfine field of that order, which would split it.", "The remaining notes are on the crystal's structure and ground state.", "In its magnetic order, a distortion strains the crystal by up to 0.5%, which is averaged out in the structure that is given."]}, "run_times": {"this_property": ["r²SCAN single point with electric field gradients, 2 runs (32 atoms, spin-polarised): 3.5 min (128 k-points) and 4.6 min (60 k-points) on 16 vCPUs (Intel Xeon).", "r²SCAN single point (32 atoms, 128 k-points, spin-polarised): 4.1 min on 16 vCPUs (Intel Xeon).", "Together these used 3.3 vCPU-hours."]}}